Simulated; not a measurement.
{"series": "TaF* → Ta* + F*, on the clean faces of conductors", "what_changes": "the face", "about": "These values are gathered from the members' own records, and the series may have further members that aren't given here. A pair of members is compared in the methods that have both. The methods disagree on it if two put it in opposite orders, each by more than any stated margin, and it's otherwise too close to tell if one is within that margin. Signs are counted likewise. A percentage is null where the mean size is within the margin. Agreement between methods doesn't show that they're right.", "quantities": [{"quantity": "the reaction's energy, in eV", "methods_and_checks": ["Plane-wave PAW DFT. rev-vdW-DF2 made the structures and vibrations, from starts that learned potentials proposed, and r²SCAN+rVV10, optB88-vdW and RPBE are single points on those structures. optB88-vdW is close kin to rev-vdW-DF2, so their agreement shows little, and RPBE has no dispersion, so it binds large fragments too weakly. A star marks what is adsorbed. Each fragment is alone in its cell on a clean face, where a film that grows is crowded and rough. Energies are electronic, with no zero-point energy unless they say so. Against 9 binding energies of H, O and small molecules on Ru, Rh and Ir, derived from measurements, the mean absolute error was 0.33 eV (29% of the mean size) in rev-vdW-DF2, 0.49 (43%) in r²SCAN+rVV10, 0.33 (29%) in optB88-vdW and 0.29 (25%) in RPBE. In rev-vdW-DF2, all of them were too strong. RPBE's error is mostly that of NH₃ and two alkanes, which it binds too weakly or not at all. In rev-vdW-DF2, 7 differences between them of over 0.2 eV (0.61 on average) were 25% off, and 100% had the right sign. So rev-vdW-DF2 missed our pass mark (0.2 eV and 25%, with differences under 50% off and 85% right in sign). Trends between faces are barely tested. No measured case had a halogen, a precursor or a large ligand, or was on Mo or a compound. In all 26 whole reactions that were checked against tabulated enthalpies (of metal halides, carbonyls and RuO₄), all four methods put the way from the gaseous precursor to the film too far uphill, by a mean 1.6 to 1.9 eV a molecule (47% to 57% of the mean size). Their spread doesn't show this error, and how it's shared among the steps is unknown."], "members": [{"member": "Al₃Ta(110)", "rev-vdW-DF2": 0.64, "r²SCAN+rVV10": 0.88, "optB88-vdW": 0.62, "RPBE": 0.83}, {"member": "TaSi₂(10-12)", "rev-vdW-DF2": 1.33, "r²SCAN+rVV10": 1.44, "optB88-vdW": 1.31, "RPBE": 1.37}, {"member": "ε-TaN(10-11)", "rev-vdW-DF2": 0.64, "r²SCAN+rVV10": 0.71, "optB88-vdW": 0.62, "RPBE": 0.75}], "agreement": {"margin": 0.05, "all methods but RPBE": {"on_each_member's_sign": {"agree": 3, "disagree": 0}, "on_each_pair's_order": {"agree": 2, "disagree": 0, "too_close_to_tell": 1}}, "all methods": {"on_each_member's_sign": {"agree": 3, "disagree": 0}, "on_each_pair's_order": {"agree": 2, "disagree": 0, "too_close_to_tell": 1}}, "r²SCAN+rVV10 against rev-vdW-DF2": {"on_each_member's_sign": {"agree": 3, "disagree": 0}, "on_each_pair's_order": {"agree": 2, "disagree": 0, "too_close_to_tell": 1}, "mean_difference": 0.14, "mean_absolute_difference_as_percent_of_the_mean_size": 16.1, "mean_absolute_difference_in_changes_between_members_as_percent_of_their_mean_size": 24.6}, "optB88-vdW against rev-vdW-DF2": {"on_each_member's_sign": {"agree": 3, "disagree": 0}, "on_each_pair's_order": {"agree": 2, "disagree": 0, "too_close_to_tell": 1}, "mean_difference": -0.02, "mean_absolute_difference_as_percent_of_the_mean_size": 2.3, "mean_absolute_difference_in_changes_between_members_as_percent_of_their_mean_size": 0.0}, "RPBE against rev-vdW-DF2": {"on_each_member's_sign": {"agree": 3, "disagree": 0}, "on_each_pair's_order": {"agree": 2, "disagree": 0, "too_close_to_tell": 1}, "mean_difference": 0.113, "mean_absolute_difference_as_percent_of_the_mean_size": 13.0, "mean_absolute_difference_in_changes_between_members_as_percent_of_their_mean_size": 21.7}}}, {"quantity": "the barrier, as the rise from the reactants to the highest of them, the top and the products, in eV", "methods_and_checks": ["Plane-wave PAW DFT. rev-vdW-DF2 made the structures and vibrations, from starts that learned potentials proposed, and r²SCAN+rVV10, optB88-vdW and RPBE are single points on those structures. optB88-vdW is close kin to rev-vdW-DF2, so their agreement shows little, and RPBE has no dispersion, so it binds large fragments too weakly. A star marks what is adsorbed. Each fragment is alone in its cell on a clean face, where a film that grows is crowded and rough. Energies are electronic, with no zero-point energy unless they say so. Against 15 barriers of small molecules on Ru, Rh, Ir and NiAl, derived from measurements (three are those of functionals that match molecular beams, one of them RPBE), the mean absolute error was 0.41 eV (46% of the mean size) in rev-vdW-DF2, 0.50 (55%) in r²SCAN+rVV10, 0.35 (39%) in optB88-vdW and 0.16 (18%) in RPBE. On average rev-vdW-DF2 put the 7 from the gas 0.56 eV (77%) too low, the 5 splittings on the surface 0.29 eV (31%) too low and the 3 recombinations 0.28 eV (22%) too high. In rev-vdW-DF2, 29 differences between them of over 0.2 eV (0.87 on average) were 58% off, and 86% had the right sign. So rev-vdW-DF2 missed our pass mark (0.2 eV and 25%, with differences under 50% off and 85% right in sign). RPBE met it. Trends between faces are barely tested. No measured case had a halogen, a precursor or a large ligand, or was on Mo or a silicide. In all 26 whole reactions that were checked against tabulated enthalpies (of metal halides, carbonyls and RuO₄), all four methods put the way from the gaseous precursor to the film too far uphill, by a mean 1.6 to 1.9 eV a molecule (47% to 57% of the mean size). Their spread doesn't show this error, and how it's shared among the steps is unknown."], "members": [{"member": "Al₃Ta(110)", "rev-vdW-DF2": 0.94, "r²SCAN+rVV10": 1.2, "optB88-vdW": 0.9, "RPBE": 1.13}, {"member": "TaSi₂(10-12)", "rev-vdW-DF2": 1.33, "r²SCAN+rVV10": 1.44, "optB88-vdW": 1.31, "RPBE": 1.37}, {"member": "ε-TaN(10-11)", "rev-vdW-DF2": 1.32, "r²SCAN+rVV10": 1.4, "optB88-vdW": 1.3, "RPBE": 1.43}], "agreement": {"margin": 0.05, "all methods but RPBE": {"on_each_member's_sign": {"agree": 3, "disagree": 0}, "on_each_pair's_order": {"agree": 2, "disagree": 0, "too_close_to_tell": 1}}, "all methods": {"on_each_member's_sign": {"agree": 3, "disagree": 0}, "on_each_pair's_order": {"agree": 2, "disagree": 0, "too_close_to_tell": 1}}, "r²SCAN+rVV10 against rev-vdW-DF2": {"on_each_member's_sign": {"agree": 3, "disagree": 0}, "on_each_pair's_order": {"agree": 2, "disagree": 0, "too_close_to_tell": 1}, "mean_difference": 0.15, "mean_absolute_difference_as_percent_of_the_mean_size": 12.5, "mean_absolute_difference_in_changes_between_members_as_percent_of_their_mean_size": 46.2}, "optB88-vdW against rev-vdW-DF2": {"on_each_member's_sign": {"agree": 3, "disagree": 0}, "on_each_pair's_order": {"agree": 2, "disagree": 0, "too_close_to_tell": 1}, "mean_difference": -0.0267, "mean_absolute_difference_as_percent_of_the_mean_size": 2.2, "mean_absolute_difference_in_changes_between_members_as_percent_of_their_mean_size": 5.1}, "RPBE against rev-vdW-DF2": {"on_each_member's_sign": {"agree": 3, "disagree": 0}, "on_each_pair's_order": {"agree": 2, "disagree": 0, "too_close_to_tell": 1}, "mean_difference": 0.113, "mean_absolute_difference_as_percent_of_the_mean_size": 9.5, "mean_absolute_difference_in_changes_between_members_as_percent_of_their_mean_size": 38.5}}}]}